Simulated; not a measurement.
{"formula": "BaAu11Ga", "space_group": "C2/m", "property": "plasma frequency and Fermi velocity", "method": {"name": "r²SCAN", "program": "The DFT code and BoltzTraP2 26.3.1", "known_error": "In our tests on 28 metals, its plasma frequencies missed the measured ones by 13% in the median and were mostly too high, most of all in the magnets Fe and FeSn, at 1.7 and 2.6 times the measured."}, "notes": ["BoltzTraP2 interpolated the bands from 1808 irreducible k-points. The sums over the Fermi surface are at 300 K, without spin–orbit coupling. The plasma frequency is Drude's, unscreened. All electrons are taken to have one mean free path λ, which isn't calculated. Correlations that make electrons heavier are left out."], "values": {"plasma_frequency_eV": 4.46, "rms_fermi_velocity_1e5_m_per_s": 7.74, "resistivity_times_mean_free_path_1e-16_ohm_m2": 20.1, "lowest_plasma_frequency_eV": 4.03, "highest_plasma_frequency_eV": 5.04, "resistivity_times_mean_free_path_along_best_axis_1e-16_ohm_m2": 16.0, "resistivity_times_mean_free_path_along_worst_axis_1e-16_ohm_m2": 24.0}, "structure": {"cell": {"a": 5.52, "b": 13.113, "c": 7.301, "beta": 105.01}, "sites": [["Ba", "2a", 0, 0, 0], ["Au", "2c", 0, 0, 0.5], ["Au", "4e", 0.25, 0.25, 0], ["Au", "8j", 0.0712, 0.3914, 0.23], ["Au", "8j", 0.1251, 0.1826, 0.3489], ["Ga", "2d", 0, 0.5, 0.5]], "relaxed_in": "r²SCAN", "starting_structure": "a calculated one from the Alexandria database"}, "ground_state": {"method": "r²SCAN", "program": "dft", "energy_above_hull_meV_per_atom": 19, "magnetic_order": "none"}, "notes_on_the_results": {"notes": ["The plasma frequency is 5.04 eV at 4° from [10−1], 4.27 along b and 4.03 at 12° from [101], with a root mean square of 4.46. On their own k-mesh, these sums have 0.25 states per eV and atom at the Fermi level.", "The resistivity times λ is 16.0 × 10⁻¹⁶ Ω m² at 10° from [10−1], 22.1 along b and 24.0 at 7° from [101], with a harmonic mean of 20.1."]}, "run_times": {"this_property": ["r²SCAN single point with band energies, 9 runs (13 atoms, 160 k-points): from 20 s (bands at 98 k-points) to 43 s (bands at 680 k-points) on 16 vCPUs (AMD EPYC), summing to 5.2 min.", "BoltzTraP2, band interpolation and Boltzmann transport, 4 runs (13 atoms, 5 bands): from 6 s (98 irreducible k-points) to 23 s (1,808 irreducible k-points) on 4 vCPUs (AMD EPYC), summing to 45 s.", "Together these used 85 vCPU-minutes."]}}